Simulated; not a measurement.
{"material": "amorphous Ta₅₀Nb₃₅La₁₅ oxide", "nominal_atomic_percent": {"La": 4.48, "Nb": 10.45, "O": 70.15, "Ta": 14.93}, "how_its_cells_were_made": "The learned potential PET-MAD-S 1.6 cooled 6 melts of about 100 atoms (starting temperature 3900 to 4500 K) at 86 to 99 K/ps, with its pressure corrected to DFT's, to 45% of their starting temperature, and then to 300 K in a few ps. VASP, in r²SCAN+rVV10 without spin, then relaxed each glass's atoms and volume at 0 K. Springs kept the hot anions from pairing. So fast a quench leaves more disorder than a real glass has, and the composition may really crystallise or unmix.", "cells": 6, "density": {"method": "The volume that VASP's r²SCAN+rVV10 gave after the learned potential's quench.", "known_error": "It was 4% from the measured density (root mean square) in 45 oxide glasses and dense films.", "g_per_cm3": 6.29}, "thermal_conductivity": {"method": "Calculated by the harmonic theory of Allen and Feldman, in r²SCAN+rVV10 without spin, by our plane-wave PAW DFT code. That relaxed each cell's atoms again at its volume, to 0.003 eV/Å, and found its force constants by perturbation theory, at 500 eV and Γ. They were interpolated to 4×4×4 wavevectors, with the long-ranged forces of the Born charges. A mode's diffusivity sums its couplings to the others by the heat flux, and we gave that sum's delta function a Gaussian's standard deviation of 1 to 1.1 meV, which is four spacings of the lower half of the modes. The modes have Bose–Einstein statistics, and the structure is frozen at every temperature. Anharmonicity, the long free paths of sound waves, any electrons' heat and a film's interfaces are left out.", "known_error": "It usually reads low, and it failed its check on films. For about 55 bulk oxide glasses at room temperature, it gave a median 0.8 of the measured value, and 0.65 to 1.1 for eight in ten. About a quarter of those were measured as diffusivities, which we multiplied by our own heat capacities. For 19 oxide and nitride films the median was 0.8 too, but that range was 0.5 to 1.6, and it predicted the changes between one laboratory's films no better than assuming none. In–Zn and In–Ga–Zn oxides read 0.45 to 0.75, and no oxide of Hf or Zr could be checked. Other temperatures are nearly unchecked, and the cold values can be much lower still, as Si₃N₄'s was at 100 K.", "numerical_tests": "In tests on three to fourteen oxide cells each, other k-points, a higher cutoff or HSE06 moved the value at 300 K by under 2%. Twice the atoms moved Al₂O₃'s by 2%, and SiO₂'s by −1 ± 8%. VASP's force constants, with our own sum, agreed within 3% in two cells.", "cautions": ["Some of these results are doubtful; see the notes after them."], "at_300_k_w_per_m_k": 0.656, "its_standard_error_over_the_cells": 0.02, "by_cell_at_300_k_w_per_m_k": {"1": 0.604, "2": 0.703, "3": 0.609, "4": 0.643, "5": 0.661, "6": 0.713}, "thermal_diffusivity_at_300_k_mm2_per_s": 0.303, "by_temperature_w_per_m_k": {"100 K": 0.345, "150 K": 0.463, "200 K": 0.548, "250 K": 0.61, "300 K": 0.656, "400 K": 0.715, "500 K": 0.75, "600 K": 0.772}, "notes_on_the_results": {"cautions": ["In cells 1, 5 and 6, some interpolated modes away from Γ are imaginary, and are left out."]}}, "minimum_thermal_conductivity": {"method": "Cahill and Pohl's formula, for comparison, with the speeds of sound from Voigt's averages of VASP's r²SCAN+rVV10 elastic constants. For those a learned potential proposed how the ions follow a strain.", "known_error": "For about 75 oxides and nitrides, the value at 300 K was a median 1.0 times the measured one, and 0.7 to 1.6 for eight in ten. Such cells' Young's moduli average about a fifth under the measured ones, so the speeds are probably a tenth low.", "longitudinal_and_transverse_speeds_km_per_s": [4.07, 2.23], "at_300_k_w_per_m_k": 0.75, "at_high_temperature_w_per_m_k": 0.81}, "thermodynamics": {"method": "Our harmonic sums over the same r²SCAN+rVV10 modes of our DFT code, at constant volume.", "known_error": "They weren't checked against measurements. They leave out anharmonicity, expansion, the glass transition and the configurational entropy.", "heat_capacity_j_per_g_k": {"100 K": 0.152, "150 K": 0.221, "200 K": 0.274, "250 K": 0.314, "300 K": 0.344, "400 K": 0.384, "500 K": 0.407, "600 K": 0.421}, "vibrational_entropy_at_300_k_j_per_k_and_mole_of_atoms": 20.8, "zero_point_energy_mev_per_atom": 69.6}, "vibrations": {"method": "Our sums over the same harmonic r²SCAN+rVV10 modes and Allen–Feldman diffusivities of our DFT code, with the cells pooled. A participation ratio is 1 where all atoms share a mode's energy equally.", "known_error": "They weren't checked against measurements. In four cells of various glasses, VASP's wavenumbers agreed within about 5 cm⁻¹ (root mean square). So small a cell describes the lowest band poorly, and overstates a localised mode's participation ratio.", "columns": ["per cent of the modes", "their mean diffusivity in mm²/s", "per cent of the conductivity at 300 K", "their mean participation ratio at Γ", "per cent of the infrared intensity at Γ, by the Born charges of every cell"], "by_wavenumber_per_cm": {"0 to 50": [2.9, 0.667, 8.5, 0.22, 0.1], "50 to 100": [8.5, 0.434, 16.1, 0.25, 1.0], "100 to 150": [9.1, 0.337, 13.2, 0.32, 2.3], "150 to 200": [9.2, 0.297, 11.5, 0.39, 3.7], "200 to 250": [8.6, 0.274, 9.5, 0.39, 5.6], "250 to 300": [8.1, 0.281, 8.7, 0.4, 7.0], "300 to 350": [7.4, 0.281, 7.5, 0.37, 7.5], "350 to 400": [6.5, 0.267, 5.9, 0.33, 6.6], "400 to 450": [6.0, 0.219, 4.1, 0.28, 6.4], "450 to 500": [5.3, 0.197, 3.1, 0.23, 7.2], "500 to 550": [4.1, 0.176, 1.9, 0.17, 7.4], "550 to 600": [3.7, 0.199, 1.8, 0.19, 9.8], "600 to 650": [3.9, 0.236, 2.0, 0.2, 10.2], "650 to 700": [4.7, 0.228, 2.1, 0.22, 11.9], "700 to 750": [2.3, 0.239, 1.0, 0.2, 5.3], "750 to 800": [1.5, 0.294, 0.7, 0.2, 2.1], "800 to 850": [2.4, 0.307, 1.0, 0.21, 2.2], "850 to 900": [2.5, 0.296, 0.9, 0.17, 1.7], "900 to 950": [2.2, 0.176, 0.4, 0.14, 1.5], "950 to 1000": [0.9, 0.069, 0.1, 0.07, 0.4], "1000 to 1050": [0.1, 0.035, 0.0, null, 0.0]}}, "dielectric_response": {"method": "Perturbation theory in r²SCAN+rVV10 by our DFT code, on a shifted 2×2×2 mesh, with the ions' part from the harmonic modes at Γ. One soft mode can dominate that part in a cell, so these are medians over every cell.", "known_error": "These weren't themselves checked against measurements. In 356 oxide cells both constants were a median 2% above those of a method in VASP, whose static constant erred by about 25% against measured oxides. That one was 1.6 to 1.8 times too high for five of nine films with much La or Zr, and only 0.4 to 0.6 of the four highest measured constants, those of Nb₂O₅, SrTa₂O₆, LaLuO₃ and a bismuth borate.", "electronic_dielectric_constant": 4.36, "static_dielectric_constant": 21.2, "mean_born_charges_e": {"La": 4.66, "Nb": 5.86, "O": -2.44, "Ta": 5.99}}, "run_times": ["r²SCAN+rVV10 relaxation, perturbation theory with a field and Allen–Feldman sums in our DFT code, 6 runs (100 to 101 atoms): 421 to 651 s each on 16 vCPUs (AMD EPYC)."]}